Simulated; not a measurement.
{"formula": "Ca3Pt3Cu", "space_group": "Cmcm", "property": "relaxed structure and formation energy", "method": {"name": "r²SCAN", "program": "our DFT code", "known_error": "On alloys and other crystals with few anions or none in our tests, it missed measured formation enthalpies by 0.05 eV per atom and volumes by 1.5% on average. Its competing phases and elements may have used any of our builds. Put on one zero, their energies agreed within 0.13 meV per atom in nine of ten, but about one magnetic run in fifty ended in another state."}, "notes": ["A learned potential took the relaxation's first steps, and DFT finished it. No distortion of lower symmetry was looked for, except any that an order of spins or orbitals brings, so the crystal may be unstable against one.", "The values with spin–orbit coupling rest on a further run, with no atom moved. All the others leave it out. In our tests on six compounds, our DFT code and VASP differed by 0.01 eV per atom on average in the coupling's effect on the formation energy.", "The hull is built from a list of measured and predicted phases of these elements, in the same method. Most of those were relaxed by a learned potential and then loosely by DFT, which in a few left the potential's cell as it was.", "In our tests the cohesive energies of 22 transition metals missed by 0.4 eV per atom on average, and a compound carries its elements' errors in proportion.", "The states at the Fermi level are averaged over about 0.1 eV.", "A label such as Ca1 counts that element's sites, in the structure's order.", "The formation energy is relative to fcc Ca, fcc Pt and fcc Cu.", "Our list of phases has no other structure of this formula, so none was compared."], "structure": {"cell": {"a": 4.238, "b": 10.216, "c": 13.78}, "sites": [["Ca", "4c", 0, 0.0035, 0.25], ["Ca", "8f", 0, 0.2862, 0.103], ["Pt", "4c", 0, 0.71, 0.25], ["Pt", "8f", 0, 0.4231, 0.584], ["Cu", "4a", 0, 0, 0]], "relaxed_in": "r²SCAN", "before_relaxation": {"source": "a calculated one from the Alexandria database", "space_group": "Cmcm", "cell": {"a": 4.282, "b": 10.311, "c": 13.868}, "sites": [["Ca", "4c", 0, 0.0046, 0.25], ["Ca", "8f", 0, 0.287, 0.1029], ["Pt", "4c", 0, 0.7122, 0.25], ["Pt", "8f", 0, 0.4227, 0.5847], ["Cu", "4a", 0, 0, 0]]}}, "values": {"formation_energy_eV_per_atom": -0.852, "energy_above_hull_meV_per_atom": 17, "cohesive_energy_eV_per_atom": 4.74, "band_gap_eV": 0.0, "states_at_fermi_level_per_eV_per_atom": 0.38, "unenhanced_sommerfeld_coefficient_mJ_per_K2_per_mol_of_atoms": 0.89, "density_g_per_cm3": 8.56, "volume_Å3_per_atom": 21.31, "magnetic_order": "none", "formation_energy_with_spin_orbit_eV_per_atom": -0.819, "band_gap_with_spin_orbit_eV": 0.0, "states_at_fermi_level_with_spin_orbit_per_eV_per_atom": 0.4, "dimensions_of_bonding": 3, "is_polar": false, "nearest_neighbours_Å": {"Pt–Cu": 2.54, "Pt–Pt": 2.66, "Ca–Pt": 2.93}, "neighbours": {"Ca1": "7 Pt (2 at 2.99, 1 at 3.00 and 4 at 3.21 Å), 2 Cu at 3.45 Å and 6 Ca (2 at 3.53 and 4 at 3.68 Å)", "Ca2": "6 Pt at 2.93 to 3.03 Å, 3 Cu (1 at 3.25 and 2 at 3.36 Å) and 5 Ca (1 at 3.53, 2 at 3.62 and 2 at 3.68 Å)", "Pt1": "2 Pt at 2.66 Å (119° apart) and 7 Ca (2 at 2.99, 1 at 3.00 and 4 at 3.03 Å)", "Pt2": "2 Cu at 2.54 Å, 2 Pt at 2.66 and 2.80 Å and 6 Ca at 2.93 to 3.21 Å", "Cu": "4 Pt at 2.54 Å and 8 Ca (2 at 3.25, 4 at 3.36 and 2 at 3.45 Å) [distorted icosahedron]"}, "lowest_mixture_of_other_formulas": [{"formula": "Ca2Pt2Cu", "space_group": "Immm", "share_of_atoms": 0.714, "formation_energy_eV_per_atom": -0.828, "structure_is_from": "Alexandria"}, {"formula": "CaPt", "space_group": "P6_3/mmc", "share_of_atoms": 0.286, "formation_energy_eV_per_atom": -0.971, "structure_is_by_analogy": true}], "energy_above_that_mixture_meV_per_atom": 17}, "notes_on_the_results": {"notes": ["The relaxed crystal is itself among the listed phases, one from Alexandria.", "No lower state came from starting with parallel spins."]}, "run_times": {"relaxation_and_ground_state": ["The learned potential PET-MAD, first guess at the structure, which DFT may not use (14 atoms): 9 s on 4 vCPUs (AMD EPYC).", "Our DFT code, r²SCAN single point, 2 runs (14 atoms): 17 s (120 k-points, light settings) and 22 s (40 k-points, spin-polarised) on 4 vCPUs (AMD EPYC).", "Our DFT code, r²SCAN single point, 3 runs (14 atoms): from 12 s (120 k-points, spin-polarised, light settings) to 15 s (288 k-points) on 16 vCPUs (AMD EPYC), summing to 40 s.", "Our DFT code, r²SCAN relaxation (14 atoms, 180 k-points, 5 steps): 9 s on 16 vCPUs (AMD EPYC).", "Our DFT code, r²SCAN single point with band energies (14 atoms, 160 k-points, bands at 147 k-points): 22 s on 16 vCPUs (AMD EPYC).", "Our DFT code, r²SCAN single point with density of states (14 atoms, 96 k-points, 768-point k-mesh for the density of states): 18 s on 16 vCPUs (AMD EPYC).", "Our DFT code, r²SCAN+SOC single point with density of states (14 atoms, 96 k-points, 768-point k-mesh for the density of states): 59 s on 16 vCPUs (AMD EPYC).", "Together these used 43 vCPU-minutes."]}}